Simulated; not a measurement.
{"formula": "Mg2PdZn3", "space_group": "R-3m", "property": "orbital make-up of the electronic states", "method": {"name": "r²SCAN, with Löwdin's projections of the states", "program": "our DFT code", "known_error": "In our tests on 61 crystals, our DFT code and VASP agreed within 0.05 eV on a centre and 1 point on a share nine times in ten, but another choice of orbitals often changes a share by 10 to 60% of itself, and typically moves a centre by 0.1 eV, or by 0.3 for an early metal's d and 0.7 for a metal's p."}, "notes": ["Our DFT code projects the states on free atoms' orbitals, made orthogonal by Löwdin's method, and our own script averages over energy, so counts and shares are approximate.", "A shell's centre is the mean energy of the middle 80% of its filled states, over all its element's atoms, and its marks are the means around their 10% and 90% points. Its count includes its share of the bonds, so a formally empty shell has one too.", "In our tests against measurement (in arXiv:1505.05245 and arXiv:2007.11150), r²SCAN put the d states of Zn and Cd 1.6 to 3.2 eV too high.", "Energies are from the Fermi level, and states are counted down to −12 eV, or −17 for Zn 3d. A shell may have gaps between its marks, so its centre is a mean and needn't be a level. Weight in a distant band can pull a mark far out, and the centre too.", "Densities of states are of both spins, and are converged to about 5%, except beside narrow peaks and in dips. Those at the Fermi level are averaged over about 0.1 eV, so beside a steep edge they take in its tail."], "caution": "Some of these results are doubtful; see the notes after them.", "values": {"filled_shells": {"Pd 4d": {"electrons_per_atom": 9.6, "centre_eV": -3.45, "lower_mark_eV": -5.0, "upper_mark_eV": -2.3}, "Zn 3d": {"electrons_per_atom": 10.0, "centre_eV": -7.66, "lower_mark_eV": -8.2, "upper_mark_eV": -7.2}}, "states_at_the_fermi_level_per_eV_per_atom": 0.27, "mean_states_per_eV_per_atom_in_ranges_from_the_fermi_level": {"−1.5 to 0 eV": 0.33, "−0.3 to 0 eV": 0.28, "0 to 0.3 eV": 0.21, "0 to 1.5 eV": 0.22}, "shares_at_the_fermi_level_percent": {"Pd 4d": 9, "Zn 3d": 1, "the rest": 90}, "states_at_the_fermi_level_per_eV_per_atom_of_its_element": {"Pd 4d": 0.14, "Zn 3d": 0.005}}, "structure": {"cell": {"a": 5.075, "c": 12.875}, "sites": [["Mg", "6c", 0, 0, 0.3724], ["Pd", "3a", 0, 0, 0], ["Zn", "9d", 0.5, 0, 0.5]], "relaxed_in": "r²SCAN", "starting_structure": "a calculated one from the Alexandria database"}, "ground_state": {"method": "r²SCAN", "program": "our DFT code", "energy_above_hull_meV_per_atom": 0, "magnetic_order": "none"}, "notes_on_the_results": {"notes": ["Within 1.5 eV of the Fermi level the density of states, per eV and atom and averaged over about 0.1 eV, is highest (0.41) at −0.80 eV. Within 1.5 eV of the Fermi level it is lowest (0.18) at +0.30 eV.", "The rest of the states lies in shells that aren't named, such as most elements' outer s, or in no orbital, as between the atoms. At the Fermi level it is so large that the named shells are a poor description. Most metals' empty p shells aren't projected on, so their neighbours' counts and shares take in part of that weight.", "The remaining notes are on the crystal's structure and ground state.", "The crystal's relaxation began in space group C2/m with 6 atoms in the primitive cell, and ended within 0.03 Å of the higher symmetry of space group R-3m."]}, "run_times": {"this_property": ["Our DFT code, r²SCAN single point with density of states (6 atoms, 10×10×10 k-mesh, 18×18×18 k-mesh for the density of states): 16 s on 16 vCPUs (AMD EPYC)."]}}